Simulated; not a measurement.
{"property": "migration barrier, by several methods", "host": "GeO2", "host_structure": "α-quartz", "defect": "interstitial Cl", "charge": 1, "unpaired_electrons": 0, "definition": "The highest point of the lowest path that was found on which the guest can travel without end in at least one direction, counted from the defect's lowest form (a form is a relaxed local minimum), at a fixed charge and spin. As for diffusion in equilibrium, the path needn't pass through that form, though a guest that starts there has to get out of it first. The guest may take a host atom's site while that atom stays beside it (within 3.3 Å for the lowest form, unless the path has a lower one, and about 4.7 Å on the way, or 0.3 Å more in the larger cell). It leaves out the energy to form the defect, and any trapping at others. That path is r²SCAN's, for travel along [0 0 1]. A rough first look in r²SCAN tried the charges +1 and −1. This one was taken as the lowest of those over part of the gap. It needn't be the stable one at a given Fermi level.", "in_every_method": "The structures are r²SCAN's, in fixed supercells on the host's r²SCAN lattice, and the other methods' values are at those. A method shares the doubts of those that it builds on. There is no zero-point, thermal or spin–orbit term, and the two functionals have no added dispersion term. The values are for supercells with no spin polarisation, and a state with opposite moments on two parts of the defect can be lower. A charged cell has a uniform background, and no correction, which would nearly cancel in a barrier.", "check_against_measurements": "The only measured barriers of interstitials in oxides were of H, Li and He in TiO₂, SnO₂ and In₂O₃. The methods agreed far better with each other than with those. The search can miss a lower form or path, which no later method would mend, and a measured barrier can include trapping or be along a harder direction.", "methods": [{"method": "r²SCAN", "program": "dft", "how": "Plane-wave PAW DFT, on the host's r²SCAN lattice, with the supercell fixed and all atoms free. Forms were relaxed from many starts and joined by climbing-image elastic bands, in r²SCAN at 420 eV, in 72 sites with one mean-value k-point. The search then went on from its low forms and hops in 243 sites with the Γ point. In all it took 128 relaxations and 93 bands in r²SCAN. r²SCAN's barrier is from single points on the deciding structures, at 520 eV with one mean-value k-point. Those runs were made earlier, and aren't among the times below.", "known_error": "It missed 5 measured barriers in oxides by 0.42 eV on average (at worst 1.16 too low).", "barrier_eV": 0.95}, {"method": "HSE06", "program": "dft", "how": "r²SCAN's value, plus the change from r²SCAN to HSE06 in self-consistent single points, in 72 sites at 520 eV with one mean-value k-point.", "known_error": "It missed 5 measured barriers in oxides by 0.44 eV on average (at worst 1.17 too low).", "barrier_eV": 0.89}, {"method": "RPA+ on r²SCAN's orbitals", "program": "dft", "how": "r²SCAN's value, plus the change from r²SCAN to exact exchange with random-phase correlation and a local short-range correction, evaluated once on r²SCAN's orbitals. That is for the whole cell of 72 sites at 500 eV, without the cores' correlation, at the one k-point (½, ½, 0).", "known_error": "It missed 5 measured barriers in oxides by 0.47 eV on average (at worst 1.16 too low). Another k-point moved its change by up to 0.24 eV in a test with a small gap, and by 0.03 or less in four others.", "barrier_eV": 0.91, "each_run_with_its_scf": ["14.4 minutes on 32 vCPUs, with 20 GiB", "17.3 minutes on 32 vCPUs, with 20 GiB"]}, {"method": "RPA+ on HSE06's orbitals", "program": "dft", "how": "HSE06's value, plus the change from HSE06 to exact exchange with random-phase correlation and a local short-range correction, evaluated once on HSE06's orbitals. That is for the whole cell of 72 sites at 500 eV, without the cores' correlation, at the one k-point (½, ½, 0).", "known_error": "It missed 5 measured barriers in oxides by 0.47 eV on average (at worst 1.16 too low). Other k-points moved its change by up to 0.05 eV in five hops in Si and Ge.", "barrier_eV": 0.9, "each_run_with_its_scf": ["16.2 minutes on 32 vCPUs, with 24 GiB", "20.5 minutes on 32 vCPUs, with 24 GiB"]}, {"method": "CCSD(T) embedded in RPA+", "program": "dft", "how": "The value in RPA+ on HSE06's orbitals, plus the change when coupled cluster with singles, doubles and perturbative triples replaces it for 56 electrons on and around 1 Cl, 5 O and 1 Ge, in the same cell and at the same k-point. It keeps about 8 to 11 virtual natural orbitals for each occupied one, with an MP2 correction for more. The rest of the crystal stays in RPA+.", "known_error": "It missed 5 measured barriers in oxides by 0.46 eV on average (at worst 1.13 too low). A larger region or more virtual orbitals moved it by up to 0.03 eV in five simple closed-shell hops.", "barrier_eV": 0.85, "each_run_with_its_scf_and_rpa": ["45.1 minutes on 32 vCPUs, with 32 GiB", "47.6 minutes on 32 vCPUs, with 32 GiB"]}], "warnings_in_those_runs": {"correlation_precision": "With these settings, the correlated method runs partly below double precision."}, "structures": {"about": "r²SCAN's places in the smaller cell, in Å, of the atoms near the change, at the minimum and then at the saddle, where like atoms are paired by nearness. The saddle needn't lie beside the minimum, so the arrows needn't show a single hop, and an atom's periodic image may be nearer to the guest than the place that is shown. A star marks CCSD(T)'s region.", "unit_cell_ang": [[4.986, 0.0, 0.0], [-2.493, 4.318, 0.0], [0.0, 0.0, 5.677]], "supercell_ang": [[9.973, 0.0, 0.0], [-4.986, 8.637, 0.0], [0.0, 0.0, 11.354]], "atoms": ["Cl* 0.00 0.00 0.00 → 0.62 0.27 0.53", "O* 1.69 -0.88 -0.37 → 1.62 -0.94 -0.31", "O* -1.62 1.02 0.37 → -1.85 1.19 0.53", "O* 0.75 2.31 1.46 → 0.46 2.40 1.53", "Ge* 2.69 0.54 -0.98 → 2.67 0.51 -1.08", "O* 1.62 1.81 -1.46 → 1.57 1.77 -1.53", "O* 0.88 -1.40 2.42 → 0.88 -1.65 2.50", "Ge 1.75 -2.05 1.06 → 1.75 -2.24 1.13", "Ge -2.66 0.49 -1.06 → -2.56 0.56 -0.94", "Ge -0.89 2.60 0.98 → -1.16 2.73 0.96", "O -1.66 0.07 -2.42 → -1.40 0.14 -2.20", "O 3.59 0.89 0.45 → 3.62 0.83 0.32", "O -1.01 -2.51 -1.46 → -0.92 -2.47 -1.38", "O -1.67 -2.13 1.46 → -1.65 -2.11 1.45"]}, "run_times": ["r²SCAN single point, in the DFT code, 2 runs (73 atoms): 8 s each on 16 vCPUs (AMD EPYC).", "HSE06 single point, in the DFT code, 2 runs (73 atoms): 38 to 39 s each on 16 vCPUs (AMD EPYC).", "RPA+ single point on r²SCAN's orbitals, in the DFT code, 2 runs (73 atoms): 864 to 1,040 s each on 32 vCPUs (AMD EPYC, Intel Xeon).", "RPA+ single point on HSE06's orbitals, in the DFT code, 2 runs (73 atoms): 976 to 1,231 s each on 32 vCPUs (AMD EPYC).", "CCSD(T) within RPA+ single point on HSE06's orbitals, in the DFT code, 2 runs (73 atoms): 2,709 to 2,858 s each on 32 vCPUs (AMD EPYC)."]}